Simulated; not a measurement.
{"material": "amorphous C₅₈H₄₂ at 1.477 g/cm³", "nominal_atomic_percent": {"C": 58.0, "H": 42.0}, "how_its_cells_were_made": "Learned potentials (NEPs) cooled 6 melts of about 143 atoms (starting temperature 3700 to 4000 K) at 8.1 to 35 K/ps, at the stated density. Of several coolings of each, the amorphous one of lowest energy was annealed by the learned potential PET-MAD. The amorphous ones were 5 from NEP89. VASP, in r²SCAN+rVV10 without spin, then relaxed each glass's atoms at 0 K. Springs hindered gas molecules from forming while it was hot. The density is an input. So fast a quench leaves far more dangling bonds than a real film has, and the composition may really crystallise or unmix.", "remarks": ["Some of these results are doubtful; see the notes after them."], "cell": "Number 5 of 5. One cell's values scatter about the glass's.", "atoms_in_the_cell": {"C": 83, "H": 60}, "structure": {"method": "A learned potential's quench, last relaxed in r²SCAN+rVV10 by our DFT code.", "cubic_cell_side_angstrom": 10.593, "positions_angstrom": {"C": [[3.55, 6.4, 5.58], [6.74, 2.64, 2.11], [9.4, 3.15, 5.84], [1.7, 0.92, 2.27], [2.45, 4.46, 2.5], [7.5, 8.33, 1.86], [0.82, 0.08, 5.35], [3.36, 8.99, 2.22], [1.98, 3.65, 0.2], [1.78, 8.28, 0.36], [1.18, 3.66, 9.61], [7.4, 0.14, 1.68], [4.24, 5.31, 8.99], [2.62, 1.62, 6.42], [4.29, 8.45, 7.63], [4.81, 6.54, 6.01], [3.27, 5.25, 4.6], [1.61, 4.32, 1.34], [2.08, 8.62, 5.89], [8.77, 5.3, 0.43], [10.48, 2.46, 5.08], [2.81, 8.26, 7.26], [4.68, 10.44, 9.38], [5.2, 8.07, 0.74], [6.4, 9.74, 6.32], [6.59, 8.71, 0.65], [0.73, 9.32, 5.58], [9.79, 0.36, 7.89], [4.44, 4.77, 3.65], [6.92, 3.49, 1.0], [9.13, 8.82, 4.42], [9.25, 0.89, 6.53], [6.47, 10.23, 0.65], [7.67, 2.75, 7.62], [9.22, 4.62, 5.69], [4.56, 8.41, 2.05], [5.69, 1.17, 5.15], [10.15, 0.95, 5.19], [6.7, 7.66, 2.94], [8.74, 2.32, 6.66], [9.29, 7.97, 6.62], [0.15, 5.96, 2.42], [7.62, 1.43, 2.22], [2.15, 5.36, 3.59], [4.9, 9.29, 8.6], [3.7, 3.98, 2.64], [8.6, 1.61, 3.23], [5.61, 1.57, 3.87], [5.36, 7.48, 7.03], [2.55, 9.42, 1.05], [0.44, 10.54, 8.19], [0.92, 10.03, 9.47], [9.95, 8.69, 5.52], [7.95, 7.8, 6.9], [5.38, 7.88, 3.12], [1.59, 8.78, 9.54], [2.01, 2.33, 7.49], [2.14, 0.72, 5.52], [6.16, 6.7, 8.07], [6.62, 8.28, 6.28], [1.02, 6.12, 3.53], [6.52, 5.28, 9.98], [5.57, 0.32, 10.43], [8.05, 9.68, 2.37], [0.79, 0.2, 0.07], [2.17, 8.0, 8.57], [8.93, 9.87, 3.47], [8.4, 6.42, 8.94], [7.89, 5.64, 9.96], [7.55, 6.96, 8.01], [1.62, 10.58, 1.14], [9.28, 0.6, 3.9], [6.08, 4.42, 0.45], [10.55, 4.31, 9.66], [6.01, 2.82, 3.29], [0.39, 5.08, 1.38], [5.73, 10.36, 5.34], [1.63, 2.97, 8.45], [10.09, 4.94, 0.26], [5.74, 4.07, 4.08], [5.65, 5.8, 9.01], [2.45, 7.18, 6.22], [8.75, 0.26, 8.97]], "H": [[7.09, 8.35, 10.34], [9.97, 7.54, 7.36], [8.4, 0.23, 6.31], [5.58, 5.92, 5.57], [2.93, 0.34, 4.88], [7.82, 3.27, 0.43], [1.07, 1.8, 2.13], [2.96, 9.11, 3.23], [8.32, 7.69, 1.53], [6.54, 7.99, 5.25], [3.69, 1.82, 6.33], [9.9, 4.26, 8.79], [7.23, 7.04, 3.66], [5.06, 4.53, 0.81], [0.17, 1.09, 0.05], [3.29, 9.77, 0.29], [0.84, 2.72, 5.54], [2.73, 1.24, 2.46], [7.16, 3.65, 7.27], [5.4, 9.77, 4.49], [5.33, 6.98, 0.73], [6.58, 4.76, 3.97], [3.69, 5.65, 8.12], [8.66, 1.18, 9.56], [0.83, 8.12, 0.89], [9.89, 6.62, 2.36], [4.23, 4.22, 8.97], [4.76, 5.68, 3.12], [5.9, 8.91, 8.8], [2.92, 3.11, 0.17], [8.68, 2.63, 3.58], [3.69, 5.6, 9.89], [10.57, 2.8, 4.05], [8.39, 5.35, 1.45], [7.75, 0.06, 8.58], [1.37, 0.41, 3.18], [6.92, 1.98, 7.79], [3.02, 4.37, 5.23], [5.46, 1.38, 0.06], [10.11, 5.15, 6.06], [1.61, 6.57, 6.54], [4.16, 3.25, 2.0], [4.58, 8.32, 10.48], [4.89, 7.56, 4.02], [8.32, 8.12, 4.44], [8.08, 2.99, 8.61], [2.44, 7.02, 8.93], [6.73, 10.31, 7.18], [1.21, 10.48, 7.45], [2.84, 9.05, 5.25], [5.7, 3.77, 5.13], [2.35, 7.35, 0.38], [3.85, 0.5, 9.14], [8.37, 5.01, 6.24], [9.45, 6.69, 8.97], [5.99, 1.84, 5.95], [0.76, 6.84, 4.29], [5.41, 0.78, 3.15], [9.13, 4.91, 4.64], [8.99, 10.05, 9.67]]}}, "density": {"method": "It's an input.", "g_per_cm3": 1.48}, "pressure": {"method": "The static pressure at that density, in r²SCAN+rVV10 by our DFT code.", "known_error": "It was within 1.5 GPa of VASP's in 19 films. It depends on the quench, and isn't a prediction of a deposited film's stress.", "gpa": -0.2}, "thermal_conductivity": {"method": "Calculated by the harmonic theory of Allen and Feldman, in r²SCAN+rVV10 without spin, by our plane-wave PAW DFT code. That relaxed the cell's atoms again at its volume, to 0.003 eV/Å, and found its force constants by perturbation theory, at 500 eV and the k-point (¼, ¼, ¼). They were interpolated to 4×4×4 wavevectors, with the long-ranged forces of the Born charges. A mode's diffusivity sums its couplings to the others by the heat flux, and we gave that sum's delta function a Gaussian's standard deviation of 2.4 meV, which is four spacings of the lower half of the modes. The modes have Bose–Einstein statistics, and the structure is frozen at every temperature. Anharmonicity, the long free paths of sound waves, any electrons' heat and a film's interfaces are left out.", "known_error": "It failed its check, and can read far too low. For 17 films of silicon nitride, silicon and carbon at room temperature, it gave a median 0.7 of the measured value, and 0.4 to 1.0 for eight in ten. It told them apart no better than one constant does. Hydrogenated silicon came out at a third of the measured value, and a bulk diamond-like carbon at under a tenth. Three carbon films read 0.8 to 1.5 at room temperature, and 0.4 to 0.9 at 100 K.", "at_300_k_w_per_m_k": 0.677, "along_x_y_and_z_at_300_k_w_per_m_k": [0.619, 0.561, 0.849], "by_temperature_w_per_m_k": {"100 K": 0.283, "150 K": 0.411, "200 K": 0.517, "250 K": 0.605, "300 K": 0.677, "400 K": 0.783, "500 K": 0.854, "600 K": 0.903}}, "dielectric_response": {"method": "Perturbation theory in r²SCAN+rVV10 by our DFT code, on a shifted 2×2×2 mesh, with the ions' part from the harmonic modes at Γ. One soft mode can dominate that part in a cell.", "known_error": "These weren't checked against measurements, and defect levels in a quenched cell's gap can inflate them. In 16 cells the electronic constant was a median 7% above that of a method in VASP, and the static one 11%.", "electronic_dielectric_constant": 6.33, "static_dielectric_constant": 6.85, "mean_born_charges_e": {"C": -0.02, "H": 0.03}}, "notes_on_the_results": {"remarks": ["1 of the 6 melts ended with crystallites or stacked layers, and is left out.", "The cells together hold free molecules, which a real film might lose: 1 C2H4, 4 CH4."]}, "run_times": ["r²SCAN+rVV10 relaxation, perturbation theory with a field and Allen–Feldman sums in our DFT code (143 atoms): 565 s on 16 vCPUs (AMD EPYC)."]}